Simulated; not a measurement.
{"formula": "HfTe2", "space_group": "P6_3mc", "property": "one free layer's structure and bands, and the energy to peel it off the crystal", "method": {"name": "r²SCAN+rVV10", "program": "dft", "known_error": "In our tests its exfoliation energies lay within the wide scatter of measurements for three crystals and 35% under the one measurement for a fourth, and of gapless layers only graphene has been compared, whose work function it put 0.3 eV too low."}, "notes": ["The layer's values leave out spin–orbit coupling.", "The shortest contact between the crystal's layers is Te–Te.", "The layer was relaxed with about 14 Å of vacuum between its images, keeping its symmetry, and wasn't tested for distortions or unstable vibrations. Its cell is converged to about 0.3% by its stress, with any steps made between relaxations in fixed cells.", "The space group and the ground state are the bulk crystal's, as are the sizes of the errors in the later notes, though their warnings about the method hold for the layer too."], "caution": "Some of these results are doubtful; see the notes after them.", "values": {"exfoliation_energy_meV_per_Å2": 18.5, "exfoliation_energy_meV_per_atom": 85, "layer_band_gap_eV": 0.0, "layer_band_overlap_eV": 0.05, "layer_work_function_eV": 4.82, "layer_magnetic_order": "none", "layer_thickness_between_outermost_nuclei_Å": 3.49, "layer_strain_when_freed_percent": 0.0, "layer_spacing_in_the_crystal_Å": 6.87, "shortest_contact_between_layers_Å": 4.09}, "structure": {"free_layer": {"layer_group_in_its_standard_setting": "p-3m1", "cell": {"a": 3.976, "b": 3.976, "gamma": 120.0}, "columns": ["element", "x", "y", "height_Å"], "atoms": [["Hf", 0.0, 0.0, 0.0], ["Te", 0.6667, 0.3333, -1.745], ["Te", 0.3333, 0.6667, 1.745]], "relaxed_in": "r²SCAN+rVV10"}, "bulk_crystal": {"cell": {"a": 3.976, "c": 13.743}, "sites": [["Hf", "2b", "1/3", "2/3", 0], ["Te", "2a", 0, 0, 0.1273], ["Te", "2b", "1/3", "2/3", 0.3734]], "relaxed_in": "r²SCAN+rVV10", "starting_structure": "a calculated one from the Open Quantum Materials Database"}}, "ground_state": {"method": "r²SCAN+rVV10", "program": "dft", "energy_above_hull_meV_per_atom": 7, "magnetic_order": "none"}, "notes_on_the_results": {"notes": ["The layer's bands overlap only slightly, and the method makes gaps too narrow, so the real layer may have one.", "The remaining notes are on the crystal's structure and ground state.", "The crystal lies 7 meV per atom above another structure of this formula, one from the Materials Project in space group P-3m1.", "The ground state's bands, in r²SCAN+rVV10, touch or overlap only slightly, and that functional can close a real gap.", "Spin–orbit coupling takes the ground state's density of states at the Fermi level from 0.14 to 0.22 per eV per atom."]}, "run_times": {"this_property": ["r²SCAN+rVV10 single point, 5 runs: from 11 s (3 atoms, 196 k-points, cell with vacuum) to 26 s (6 atoms, 980 k-points) on 4 vCPUs (AMD EPYC), summing to 92 s.", "r²SCAN+rVV10 single point (6 atoms, 980 k-points): 46 s on 16 vCPUs (AMD EPYC).", "r²SCAN+rVV10 relaxation in a fixed cell, 2 runs (3 atoms, 196 k-points, cell with vacuum): 11 s (2 steps) and 13 s (4 steps) on 4 vCPUs (AMD EPYC).", "r²SCAN+rVV10 single point with band energies, 2 runs (3 atoms, 196 k-points, cell with vacuum): 12 s (bands at 20 k-points) and 22 s (bands at 115 k-points) on 4 vCPUs (AMD EPYC).", "r²SCAN+rVV10 single point with band energies (3 atoms, 196 k-points, bands at 338 k-points, cell with vacuum): 12 s on 16 vCPUs (AMD EPYC).", "Together these used 25 vCPU-minutes."]}}